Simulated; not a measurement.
{"formula": "Sc3O", "space_group": "P6_3/mcm", "property": "relaxed structure and formation energy", "method": {"name": "r²SCAN", "program": "dft", "known_error": "On compounds other than oxides and halides in our tests, it missed measured formation enthalpies by 0.06 eV per atom and volumes by 1.6% on average. Its competing phases and elements may have used one too. Put on one zero, their energies agreed within 0.13 meV per atom in nine of ten, but about one magnetic run in fifty ended in another state."}, "notes": ["A learned potential took the relaxation's first steps, and DFT finished it. No distortion of lower symmetry was looked for, except any that an order of spins or orbitals brings, so the crystal may be unstable against one.", "The hull is built from a list of measured and predicted phases of these elements, in the same method. Most of those were relaxed by a learned potential and then loosely by DFT, which in a few left the potential's cell as it was.", "In our tests the cohesive energies of 22 transition metals missed by 0.4 eV per atom on average, and a compound carries its elements' errors in proportion.", "The states at the Fermi level are averaged over about 0.1 eV.", "The formation energy is relative to hcp Sc (ferromagnetic in r²SCAN, unlike the real metal; the moments lower that metal by about 40 meV per Sc atom) and O₂ molecules.", "Our list of phases has no other structure of this formula, so none was compared."], "values": {"formation_energy_eV_per_atom": -1.575, "energy_above_hull_meV_per_atom": 32, "cohesive_energy_eV_per_atom": 5.31, "band_gap_eV": 0.0, "states_at_fermi_level_per_eV_per_atom": 0.78, "unenhanced_sommerfeld_coefficient_mJ_per_K2_per_mol_of_atoms": 1.83, "density_g_per_cm3": 3.42, "volume_Å3_per_atom": 18.32, "magnetic_order": "none", "dimensions_of_bonding": 3, "is_polar": false, "nearest_neighbours_Å": {"Sc–O": 2.22}, "neighbours": {"Sc": "2 O at 2.22 Å (73° apart) and 12 Sc at 3.09 to 3.37 Å", "O": "6 Sc at 2.22 Å [OSc₆ octahedron]"}, "lowest_mixture_of_other_formulas": [{"formula": "Sc", "share_of_atoms": 0.583}, {"formula": "Sc2O3", "space_group": "Ia-3", "share_of_atoms": 0.417, "formation_energy_eV_per_atom": -3.857, "structure_is_from": "the Materials Project"}], "energy_above_that_mixture_meV_per_atom": 32}, "structure": {"cell": {"a": 5.641, "c": 5.319}, "sites": [["Sc", "6g", 0.3161, 0, 0.25], ["O", "2b", 0, 0, 0]], "relaxed_in": "r²SCAN", "before_relaxation": {"source": "a calculated one from the Alexandria database", "space_group": "P6_3/mcm", "cell": {"a": 5.641, "c": 5.341}, "sites": [["Sc", "6g", 0.3182, 0, 0.25], ["O", "2b", 0, 0, 0]]}}, "notes_on_the_results": {"notes": ["The relaxed crystal is itself among the listed phases, one from Alexandria.", "No lower state came from starting with parallel or opposed spins. The first, coarse run had moments, which died in the relaxation."]}, "run_times": {"relaxation_and_ground_state": ["The learned potential PET-MAD, first guess at the structure, which DFT may not use (8 atoms): 11 s on 4 vCPUs (AMD EPYC).", "r²SCAN single point, 10 runs (8 atoms): from 6 s (7×7×7 k-mesh, light settings) to 36 s (7×7×7 k-mesh, spin-polarised, light settings) on 4 vCPUs (AMD EPYC), summing to 2.7 min.", "r²SCAN single point, 2 runs (16 atoms, 168 k-points, spin-polarised, light settings): 12 to 15 s each on 16 vCPUs (AMD EPYC).", "r²SCAN relaxation, 2 runs (8 atoms, 7×7×7 k-mesh, spin-polarised): 9 s (6 steps) and 11 s (7 steps) on 16 vCPUs (AMD EPYC).", "r²SCAN single point with band energies (8 atoms, 392 k-points, bands at 147 k-points): 16 s on 4 vCPUs (AMD EPYC).", "Together these used 25 vCPU-minutes."]}}